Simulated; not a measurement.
{"formula": "CdBr2", "space_group": "R-3m", "property": "electronic permittivity and Born charges", "method": {"name": "HSE06 perturbation theory, with the ions held, on the structure from r²SCAN+rVV10", "program": "dft", "known_error": "In our tests of HSE06 on 19 crystals without moments, the electronic permittivity was typically 2% from the measured one, and at worst 35% too low."}, "notes": ["The indices and the reflectance, at normal incidence, hold well below the gap and above the vibrations, and the polarisability is by Clausius and Mossotti's relation. A single permittivity is a mean over directions, and the single index and the reflectance follow from the mean electronic permittivity. The principal indices are listed lowest first, and the birefringence is their spread.", "Tensors have x along a and y in the plane of a and b, and a Born tensor is that of the atom at its site's listed position, with a row for each direction of the field. An element's sites are numbered in the structure's order.", "The structure's stability wasn't tested in HSE06.", "The remaining notes are on the crystal's structure and ground state.", "The gap of a halide in r²SCAN+rVV10 is typically 25 to 35% too narrow, by our tests."], "caution": "Some of these results are doubtful; see the notes after them.", "structure": {"cell": {"a": 3.98, "c": 37.706}, "sites": [["Cd", "3a", 0, 0, 0], ["Cd", "3b", 0, 0, 0.5], ["Br", "6c", 0, 0, 0.1251], ["Br", "6c", 0, 0, 0.2918]], "relaxed_in": "r²SCAN+rVV10", "starting_structure": "a calculated one from the Open Quantum Materials Database"}, "values": {"electronic_permittivity": 3.77, "refractive_index": 1.94, "principal_refractive_indices": [1.84, 1.991, 1.991], "birefringence": 0.151, "reflectance_below_the_gap": 0.103, "electronic_polarisability_Å3_per_formula_unit": 9.88, "electronic_permittivity_tensor": [[3.96, 0, 0], [0, 3.96, 0], [0, 0, 3.39]], "born_charges_e": [{"site": "Cd1", "mean": 2.39, "tensor": [[2.74, 0, 0], [0, 2.74, 0], [0, 0, 1.67]]}, {"site": "Cd2", "mean": 2.39, "tensor": [[2.76, 0, 0], [0, 2.76, 0], [0, 0, 1.66]]}, {"site": "Br1", "mean": -1.19, "tensor": [[-1.38, 0, 0], [0, -1.38, 0], [0, 0, -0.83]]}, {"site": "Br2", "mean": -1.2, "tensor": [[-1.38, 0, 0], [0, -1.38, 0], [0, 0, -0.83]]}]}, "ground_state": {"method": "r²SCAN+rVV10", "program": "dft", "energy_above_hull_meV_per_atom": 0, "magnetic_order": "none"}, "notes_on_the_results": {"notes": ["Those differ slightly, which adds to the error of any difference between the runs, and can by itself fail a check.", "The field's k-mesh was a little too coarse. So HSE06's response is corrected by two thirds of the change that r²SCAN shows from that mesh to a converged one, since HSE06's electronic permittivity changed by about that share in our tests. Uncorrected, the mean electronic permittivity is 3.72."]}, "run_times": {"this_property": ["HSE06 single point (6 atoms, 16 k-points): 8 s on 16 vCPUs (Intel Xeon).", "HSE06 DFPT permittivity and Born charges with their ground state (6 atoms, 16 k-points): 2.0 min on 16 vCPUs (Intel Xeon).", "r²SCAN DFPT permittivity and Born charges with their ground state (6 atoms, 16 k-points): 46 s on 4 vCPUs (Intel Xeon).", "r²SCAN DFPT permittivity and Born charges with their ground state (6 atoms, 64 k-points, further k-points of its own for the field's response): 38 s on 4 vCPUs (Intel Xeon).", "Together these used 39 vCPU-minutes."]}}